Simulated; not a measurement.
{"formula": "MgAl2O4", "space_group": "Fd-3m", "property": "sound speeds, the Debye temperature, and rough estimates of the thermal conductivity", "method": {"name": "Christoffel's equation for sound, starting from the crystal as relaxed in vdW-DF2", "program": "VASP 6.6.1", "run_in": "vdW-DF2", "by_quantity": ["Debye temperature, longitudinal speed of sound, transverse speed of sound: vdW-DF2, from the elastic constants"], "in_general": "The elastic constants, from strained cells in the ground state's own method, give the speeds and the Debye temperature. Cahill's model gives the conductivity of a glass, and Slack's formula a rough one for the crystal, with no scattering calculated and the anharmonicity guessed from Poisson's ratio. In our test on 51 measured crystals, with r²SCAN's elastic constants, Slack's was typically off by a factor of 2.6, either way. The ground state's own program gives the stresses. Our own scripts fit the elastic constants to them, and apply the published formulas."}, "structure": {"origin_choice": 2, "cell": {"a": 8.24}, "sites": [["Mg", "8a", 0.125, 0.125, 0.125], ["Al", "16d", 0.5, 0.5, 0.5], ["O", "32e", 0.2636, 0.2636, 0.2636]], "relaxed_in": "vdW-DF2", "starting_structure": "a measured one from the Crystallography Open Database"}, "values": {"longitudinal_sound_speed_of_a_polycrystal_in_km/s": 9.53, "shear_sound_speed_of_a_polycrystal_in_km/s": 5.44, "Debye_mean_of_the_sound_speeds_in_km/s": 5.95, "highest_sound_speed_in_any_direction_in_km/s": 10.39, "lowest_sound_speed_in_any_direction_in_km/s": 4.16, "acoustic_impedance_of_a_polycrystal_in_MRayl": 32.2, "Debye_temperature_from_the_elastic_constants_in_K": 823, "least_lattice_thermal_conductivity_at_300_K_by_Cahill's_model_in_W/(m_K)": 1.62, "lattice_thermal_conductivity_at_300_K_by_Slack's_formula_in_W/(m_K)": 18.8}, "notes_on_the_results": {"notes": ["Sound, from the elastic constants by VASP's vdW-DF2: in a polycrystal 9.53 km/s lengthwise and 5.44 in shear, from a bulk modulus of 173 GPa, a shear modulus of 100 GPa and a density of 3.38 g/cm³. Its acoustic impedance is 32.2 MRayl.", "The three waves' speeds in km/s are 8.62, 6.52 and 6.52 along a. Over all directions they range from 4.16 to 10.39.", "Debye temperature: 823 K, from a mean speed of 5.95 km/s, which is over the single crystal's directions and weights the slowest waves most.", "Cahill's model gives 1.62 W/(m K) at 300 K for the conductivity that its lattice would have as a glass, which is roughly the least that it could have.", "Slack's formula gives 19 W/(m K) at 300 K, for 14 atoms in the primitive cell and a Grüneisen parameter of 1.54, which is only guessed from Poisson's ratio, 0.26. No scattering of phonons was calculated."]}, "run_times": {"this_calculation": ["The learned potential PET-OMat, finite-difference Hessian to precondition DFT's relaxation, 2 runs (14 atoms): 9 to 10 s each on 4 vCPUs (AMD EPYC).", "VASP, vdW-DF2 relaxation in a fixed cell for the elastic constants, 2 runs (14 atoms, 5×5×5 k-mesh, 3 steps): 1.8 to 2.0 min each on 16 vCPUs (AMD EPYC).", "Together these used 62 vCPU-minutes."]}}